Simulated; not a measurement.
{"formula": "BaHo2PdO5", "space_group": "P4/mbm", "property": "effective masses", "method": {"name": "r²SCAN without spin–orbit coupling or phonons, as the bare bands' conductivity masses, averaged over each edge's carriers at 300 K", "program": "Our DFT code and BoltzTraP2 26.3.1"}, "notes": ["A carrier's mass is the harmonic mean over directions.", "The distance to the next band is the least at one k-point, among the states within 0.1 eV of the edge.", "Real 4f levels, which are left out, can lie within the gap, and then take the place of a band edge.", "Coordinates of k are in the reciprocal axes of the conventional cell.", "The remaining notes are on the crystal's structure and ground state.", "Ho is calculated as trivalent, with its 4f electrons held in the core, so their moment and levels are left out. Its PAW file is pslibrary's, regenerated with an added f projector that was set by agreement with VASP.", "The gap in r²SCAN is usually too narrow, but the 4f levels that are left out, above all Pr's and Tb's, can really lie inside a wide gap, and make the real one narrower still."], "caution": "Some of these results are doubtful; see the notes after them.", "structure": {"cell": {"a": 6.48, "c": 5.847}, "sites": [["Ba", "2a", 0, 0, 0], ["Ho", "4h", 0.1731, 0.6731, 0.5], ["Pd", "2d", 0, 0.5, 0], ["O", "2b", 0, 0, 0.5], ["O", "8k", 0.3592, 0.8592, 0.2603]], "relaxed_in": "r²SCAN", "starting_structure": "a measured one from the Crystallography Open Database"}, "values": {"electron_mass_mₑ": 3.2, "electron_masses_by_direction_mₑ": {"in the ab plane": 6.2, "along c": 1.6}, "electron_density_of_states_mass_mₑ": 8.6, "effective_density_of_conduction_states_at_300_K_per_cm3": 6.4e+20, "conduction_bottom_at": "near k = (0.29, 0.29, 0.5)", "distance_to_the_next_conduction_band_eV": 0.0, "hole_mass_mₑ": 2.9, "hole_masses_by_direction_mₑ": {"in the ab plane": 3.3, "along c": 2.4}, "hole_density_of_states_mass_mₑ": 4.6, "effective_density_of_valence_states_at_300_K_per_cm3": 2.5e+20, "valence_top_at": "Z", "distance_to_the_next_valence_band_eV": 0.0}, "ground_state": {"method": "r²SCAN", "program": "our DFT code", "energy_above_hull_meV_per_atom": 3, "magnetic_order_without_4f_moments": "none"}, "notes_on_the_results": {"on_the_method": {"known_error": "We have no test on bands as narrow as its electrons', whose masses depend strongly on the functional, and whose real carriers often hop as small polarons."}}, "run_times": {"this_property": ["Our DFT code, r²SCAN single point with band energies, 2 runs (18 atoms, 36 k-points): 8 s (bands at 1 k-point) and 19 s (bands at 36 k-points) on 4 vCPUs (AMD EPYC).", "Our DFT code, r²SCAN single point with band energies, 4 runs (18 atoms, 36 k-points): from 16 s (bands at 250 k-points) to 19 s (bands at 320 k-points) on 16 vCPUs (AMD EPYC), summing to 73 s.", "BoltzTraP2, band interpolation and Boltzmann transport (18 atoms, 8 bands, 451 irreducible k-points): 6 s on 4 vCPUs (AMD EPYC).", "Together these used 22 vCPU-minutes."]}}